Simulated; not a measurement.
{"formula": "SrCa2WO6", "space_group": "R-3", "property": "Bader charges", "method": {"name": "r²SCAN, with Bader's analysis of the density", "program": "our DFT code", "known_error": "In our tests on over 100 crystals, our DFT code's and VASP's mean charges of an element differed by 0.01 e in the median, and by about 0.3 e at most, in perchlorates, where our DFT code's match a calculation with all the electrons."}, "notes": ["A Bader charge is not an oxidation state: in a salt it's usually smaller, and in an alloy it also counts how the atoms share the space.", "Our own script averages the atoms' charges, and gives any maximum of the density on a bond between two like atoms of a non-metal or metalloid to those atoms.", "The values leave out spin–orbit coupling.", "The remaining notes are on the crystal's structure and ground state.", "In a wide-gap oxide of Ti, V, Nb, Ta, Mo or W, the gap in r²SCAN is typically 0 to 15% below the measured edge of absorption, by our tests."], "structure": {"cell": {"a": 5.913, "c": 14.068}, "sites": [["Sr", "3a", 0, 0, 0], ["Ca", "6c", 0, 0, 0.2789], ["W", "3b", 0, 0, 0.5], ["O", "18f", 0.0137, 0.2691, 0.5814]], "relaxed_in": "r²SCAN", "starting_structure": "a calculated one from the Alexandria database"}, "values": {"mean_charges_e": {"Sr": 1.61, "Ca": 1.6, "W": 3.16, "O": -1.33}, "mean_basin_volumes_Å3": {"Sr": 16.7, "Ca": 12.6, "W": 8.6, "O": 15.2}}, "ground_state": {"method": "r²SCAN", "program": "our DFT code", "energy_above_hull_meV_per_atom": 98, "magnetic_order": "none"}, "run_times": {"this_property": ["Our DFT code, r²SCAN single point with Bader charges (10 atoms, 7×7×7 k-mesh): 17 s on 4 vCPUs (Intel Xeon)."]}}